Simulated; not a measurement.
{"formula": "Hf3ZrAs2P2", "space_group": "P3m1", "property": "electric field gradients and quadrupole couplings", "method": {"name": "r²SCAN", "program": "dft", "known_error": "In our tests on 74 crystals, 83 quadrupole couplings of various elements lay typically 10% from the measured ones, and within 25% four times in five, though small ones can be far off."}, "notes": ["The gradients are for atoms at rest. Vzz is the tensor's principal value of largest size. A coupling is the size of eQVzz/h, for the isotope's tabulated quadrupole moment Q (Stone, IAEA, INDC(NDS)-0833, 2021). A site's number counts its element's sites in the structure's order.", "Spin–orbit coupling is left out, which can move the gradients at and beside Hf. In our tests it moved some heavy elements' by next to nothing, and Bi's in Bi₂Se₃ by over half."], "structure": {"cell": {"a": 3.727, "c": 12.573}, "sites": [["Hf", "1a", 0, 0, 0], ["Hf", "1a", 0, 0, 0.2748], ["Hf", "1b", "1/3", "2/3", 0.4977], ["Zr", "1b", "1/3", "2/3", 0.7755], ["As", "1a", 0, 0, 0.6342], ["As", "1b", "1/3", "2/3", 0.1377], ["P", "1c", "2/3", "1/3", 0.3862], ["P", "1c", "2/3", "1/3", 0.89]], "relaxed_in": "r²SCAN", "starting_structure": "a calculated one from the Open Quantum Materials Database"}, "values": {"sites": {"Hf1": {"Vzz_1e21_V_per_m2": -7.23, "asymmetry": 0.0, "isotope": "177Hf", "quadrupole_coupling_size_MHz": 590, "highest_NQR_line_MHz": 126}, "Hf2": {"Vzz_1e21_V_per_m2": -7.66, "asymmetry": 0.0, "isotope": "177Hf", "quadrupole_coupling_size_MHz": 624, "highest_NQR_line_MHz": 134}, "Hf3": {"Vzz_1e21_V_per_m2": -7.57, "asymmetry": 0.0, "isotope": "177Hf", "quadrupole_coupling_size_MHz": 617, "highest_NQR_line_MHz": 132}, "Zr": {"Vzz_1e21_V_per_m2": -2.68, "asymmetry": 0.0, "isotope": "91Zr", "quadrupole_coupling_size_MHz": 11.4, "highest_NQR_line_MHz": 3.43}, "As1": {"Vzz_1e21_V_per_m2": -0.5, "asymmetry": 0.0, "Vzz_axis": "along c", "isotope": "75As", "quadrupole_coupling_size_MHz": 3.8, "highest_NQR_line_MHz": 1.9}, "As2": {"Vzz_1e21_V_per_m2": -0.45, "asymmetry": 0.0, "Vzz_axis": "along c", "isotope": "75As", "quadrupole_coupling_size_MHz": 3.36, "highest_NQR_line_MHz": 1.68}, "P1": {"Vzz_1e21_V_per_m2": 0.67, "asymmetry": 0.0}, "P2": {"Vzz_1e21_V_per_m2": 0.82, "asymmetry": 0.0}}}, "ground_state": {"method": "r²SCAN", "program": "dft", "energy_above_hull_meV_per_atom": 0, "magnetic_order": "none"}, "notes_on_the_results": {"notes": ["By Löwdin's projections, As1's p orbital along the axis of Vzz holds 1.31 electrons, and the two across it 1.28 each on average; As2's p orbital along the axis of Vzz holds 1.31 electrons, and the two across it 1.28 each on average. These counts move charge from anions to cations, so they compare only between sites with like neighbours, and to about 0.03 electron. In our tests an imbalance of under 0.2 electron followed the gradient poorly.", "At Hf1, Hf2, Hf3, Zr, P1 and P2, a coarser mesh of k-points may change the gradient by up to a quarter, or by 0.04 × 10²¹ V/m² where it is small."]}, "run_times": {"this_property": ["r²SCAN single point with electric field gradients, 2 runs (8 atoms): 20 s (1,445 k-points) and 35 s (3,388 k-points) on 16 vCPUs (AMD EPYC).", "r²SCAN single point (8 atoms, 676 k-points): 40 s on 4 vCPUs (AMD EPYC).", "Together these used 17 vCPU-minutes."]}}